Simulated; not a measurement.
{"formula": "LaOF", "space_group": "R-3m", "property": "point defect", "of": {"defect": "V on La's site"}, "method": {"name": "HSE06 supercell at one k-point, with the atoms held where r²SCAN left them after a search in PBEsol, and corrected for its size", "program": "VASP 6.6.1, with our DFT code for the band gap and the permittivities, and pydefect 0.10.1 for the correction", "known_error": "Twelve levels of V to Ni in five semiconductors, none an oxide or halide, lay 0.2 eV too near the valence band on average and up to 0.75."}, "notes": ["Charges from +2 to −4 were calculated, in a supercell of 66 atoms whose images lie 10.7 Å apart. There, at one mean-value k-point, away from Γ, VASP relaxed 44 defect structures with PBEsol, and then, with r²SCAN, the best at each charge that the defect held. A relaxation stops, often at its first step in the second functional, once it is predicted to gain under 4 meV more in the first or 8 meV in the second, and that gain is counted. One that runs out of steps may have up to 50 meV left. The size correction (after Kumagai and Oba) uses a static permittivity of 12.7 to 14.7 by axis.", "Only the nearest neighbours are listed, so longer bonds may be left out.", "The remaining notes are on the crystal's structure and ground state.", "The gap in r²SCAN is typically 20 to 30% too narrow, by our tests."], "caution": "Some of these results are doubtful; see the notes after them.", "values": {"host_band_gap_eV": 5.85, "stable_charges": [2, 1, 0, -1, -2, -3], "transition_levels": [{"charges": "+2/+1", "above_valence_band_eV": 2.39, "below_conduction_band_eV": 3.46}, {"charges": "+1/0", "above_valence_band_eV": 3.06, "below_conduction_band_eV": 2.79}, {"charges": "0/-1", "above_valence_band_eV": 4.22, "below_conduction_band_eV": 1.63}, {"charges": "-1/-2", "above_valence_band_eV": 4.97, "below_conduction_band_eV": 0.88}, {"charges": "-2/-3", "above_valence_band_eV": 5.6, "below_conduction_band_eV": 0.25}]}, "structure": {"cell": {"a": 4.049, "c": 20.224}, "sites": [["La", "6c", 0, 0, 0.2419], ["O", "6c", 0, 0, 0.1228], ["F", "6c", 0, 0, 0.3706]], "relaxed_in": "r²SCAN", "starting_structure": "a calculated one from the Materials Project"}, "ground_state": {"method": "r²SCAN", "program": "our DFT code", "energy_above_hull_meV_per_atom": 0, "magnetic_order": "none"}, "notes_on_the_results": {"notes": ["VASP then ran HSE06 on seven of the defect's structures and on the perfect cell, with the atoms held. Those are the states that were stable in r²SCAN or might become so, with any other spin that lay lowest in PBEsol but that neither of the two could hold, and the hybrid hasn't tested any other charge. The valence-band top is the perfect cell's highest level, moved by r²SCAN's step from its k-point to the true top, and the gap of 5.9 eV is HSE06's by our DFT code.", "As the Fermi level rises through the gap, the defect's charge goes from +2 to +1, then 0, then −1, then −2, then −3. (+2/+1) lies 2.39 eV above the valence-band top and 3.46 eV below the conduction-band bottom. (+1/0) lies 3.06 eV above the valence-band top and 2.79 eV below the conduction-band bottom. (0/−1) lies 4.22 eV above the valence-band top and 1.63 eV below the conduction-band bottom. (−1/−2) lies 4.97 eV above the valence-band top and 0.88 eV below the conduction-band bottom. (−2/−3) lies 5.60 eV above the valence-band top and 0.25 eV below the conduction-band bottom.", "Counting from the valence-band top, the study from r²SCAN's energies, in the same gap, has (+2/+1) at 2.78 eV; (+1/0) at 3.31 eV; (0/−1) at 4.32 eV; (−1/−2) at 4.83 eV; (−2/−3) at 5.40 eV.", "At a charge of +2, it has 4 O at 1.74 Å, where La had 4 O at 2.42 Å and 4 F at 2.59 Å (of which 4 F are now 3.34 to 3.58 Å away), and lies 0.8 Å off the site. At a charge of +1, with one unpaired electron and 92% of the atoms' spin on one V, it has 4 O at 1.77 to 1.87 Å, where La had 4 O at 2.42 Å and 4 F at 2.59 Å (of which 4 F are now 3.28 to 3.52 Å away), and lies 0.8 Å off the site. At a charge of 0, with two unpaired electrons and 97% of the atoms' spin on one V, it has 4 O at 1.93 to 1.99 Å, where La had 4 O at 2.42 Å and 4 F at 2.59 Å (of which 4 F are now 3.21 to 3.42 Å away), and lies 0.7 Å off the site. At a charge of −1, with three unpaired electrons and 96% of the atoms' spin on one V, it has 3 O at 2.01 to 2.06 Å and 1 F at 2.22 Å, where La had 4 O at 2.42 Å and 4 F at 2.59 Å (of which 1 O is now 3.26 Å away and 3 F are now 3.32 Å away), and lies 0.8 Å off the site. At a charge of −2, with four unpaired electrons and 90% of the atoms' spin on one V, it has 3 O at 2.09 Å and 1 F at 2.16 Å, where La had 4 O at 2.42 Å and 4 F at 2.59 Å (of which 1 O is now 3.63 Å away and 3 F are now 3.57 to 3.67 Å away), and lies 1.2 Å off the site.", "At a charge of +2, −1 and −2 at least one starting structure didn't settle, or rearranged the whole cell, and is left out. Where V has a partly filled d or f shell, its levels are less sure, since its structures and spins come from semilocal functionals, and a hybrid too can misplace such a shell. Much of the conduction-band bottom lies on La, whose 4f levels r²SCAN misplaces, so the defect's levels are less sure than usual. That near the conduction-band bottom, and at so high a charge, (−2/−3) may not lie in the gap at all, given the error of the correction for the cell's size.", "HSE06 often makes so wide a gap too narrow, by a few tenths of an eV or, in the widest, by over 2 eV, so levels may lie further from one edge or both than is given, and one just inside the true gap may be missed."]}, "run_times": {"this_property": ["Our DFT code, r²SCAN single point (6 atoms, 108 k-points): 5 s on 4 vCPUs (AMD EPYC).", "Our DFT code, HSE06 single point with band energies (6 atoms, 64 k-points, bands at 1 k-point): 16 s on 16 vCPUs (AMD EPYC).", "Our DFT code, r²SCAN single point with band energies (6 atoms, 196 k-points, bands at 4 k-points): 5 s on 4 vCPUs (AMD EPYC).", "Our DFT code, r²SCAN DFPT Γ-point phonons, permittivity and Born charges with their ground state (6 atoms, 108 k-points, further k-points of its own for the field's response): 23 s on 4 vCPUs (AMD EPYC).", "pydefect, finite-size charge corrections, 47 runs: 2 to 3 s each on 4 vCPUs, summing to 1.8 min.", "Its runs, timed or not, include those on the perfect crystal, and the semilocal search for the defect's structures."]}}